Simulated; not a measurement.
{"guest": "Cu", "face": "Ru(10-11)", "about": "Cu in place of Ru, from the face inwards. That bears on whether it gathers at the face of a growing film of Ru, or is buried in it. The face was cut from the crystal with a = 2.71, c = 4.28 Å.", "method": "Plane-wave PAW DFT in VASP 6.6.1, with its usual datasets at 450 eV. rev-vdW-DF2 made the structures, from the proposals of the learned potential PET-MAD. RPBE, BEEF-vdW and r²SCAN+rVV10 are single points on those, with all lengths scaled to each one's own lattice. The face is an ideal one, in a small cell with no other defect, and energies are electronic unless they say otherwise. The slab is Ru60, 10.5 Å thick with its lowest 20 atoms held, in a cell of 0.66 nm² by 24.1 Å. Its k-mesh is 3×3 for structures and 4×4 shifted for energies, which are extrapolated from a Gaussian smearing of 0.2 eV, and have a dipole correction. The slab's runs have no spin, and each state was tested for a magnet from one start in rev-vdW-DF2. Against rev-vdW-DF2's, lengths are +0.9% in RPBE, +0.8% in BEEF-vdW, -0.3% in r²SCAN+rVV10. The guest is counted from solid Cu, and the atom that it replaces from solid Ru.", "search": "One Ru atom was replaced in each of 4 of its planes. At each site, PET-MAD relaxed 32 starts up to 1.5 Å off the site, and DFT the lowest one or two that stayed within 2.4 Å of it and left the other atoms on theirs. Any structure in which whole planes of the film had slid was set aside, even if lower, since these values are for the unfaulted film. The guest may be lower between the atoms, on top of the face, or where a neighbour has filled the site, none of which is sought here, and nor is any barrier.", "known_errors": ["Our check against measurements, mostly quoted ones, had only lone atoms in pure metals, with no halogen and only two on a lattice site. It added the interstitials' zero-point energies. For the deepest H's energy against the enthalpy of solution in the bulk, in 14 cases (H), rev-vdW-DF2 was off by a mean 0.11 eV (24% of their mean size), and by 21% in the changes between them, which met our mark. The first figure is 42% in RPBE, 52% in BEEF-vdW and 23% in r²SCAN+rVV10. For the face's state against the deepest, beside the enthalpy of segregation, in 15 cases (C, S, Si and H), rev-vdW-DF2 was off by a mean 0.29 eV (23% of their mean size), and by 56% in the changes between them, which missed our mark. The first figure is 25% in RPBE, 25% in BEEF-vdW and 30% in r²SCAN+rVV10. Those on a lattice site were off by 0.70 eV (50%) and 0.75 eV (79%), against measurements that we had marked beforehand as weak.", "In random samples, the differences between a case's states and tops moved by a mean 0.01 eV (1% of their mean size) and at most 0.10 eV, in 174 cases, with two more k-points each way in rev-vdW-DF2. Lone atoms' formation energies then moved by a mean 0.01 eV (1% of their mean size) and at most 0.14 eV, in 171 cases. The Bader charges' grid wasn't tested.", "Our DFT code, a second code with its own datasets, differed on the energies between states and tops by a mean 0.02 eV (1% of their mean size) and at most 0.14 eV, in 122 cases, and in r²SCAN+rVV10 by a mean 0.02 eV (1% of their mean size) and at most 0.15 eV, in 122 cases. It didn't repeat the formation energies.", "On lattice sites, a larger slab moved those differences in rev-vdW-DF2 by a mean 0.11 eV (13% of their mean size) and at most 0.53 eV, in 18 cases, and the formation energies by a mean 0.09 eV (5% of their mean size) and at most 0.59 eV, in 20 cases.", "Between the atoms, a larger slab moved those differences in rev-vdW-DF2 by a mean 0.08 eV (4% of their mean size) and at most 0.37 eV, in 9 cases, and the formation energies by a mean 0.05 eV (4% of their mean size) and at most 0.20 eV, in 9 cases.", "With three times the starts, on the same potential, 1 of 119 states and 1 of 15 tops were new or over 0.05 eV lower."], "sites": [{"site_under_the_outermost_atoms_Å": 0.0, "the_guest_lies": "in the site", "formation_energy_eV": {"rev-vdW-DF2": -0.17, "RPBE": -0.15, "BEEF-vdW": -0.17, "r²SCAN+rVV10": -0.14, "range": "0.03 eV, 19% of their mean size", "signs": "agree"}, "energy_over_that_at_4.4_Å_eV": {"rev-vdW-DF2": -1.06, "RPBE": -0.99, "BEEF-vdW": -1.02, "r²SCAN+rVV10": -1.02, "range": "0.07 eV, 7% of their mean size", "signs": "agree"}, "in_rev-vdW-DF2": {"move_off_the_site_Å": 0.1, "height_over_the_clean_face's_outermost_atoms_Å": 0.07, "nearest_neighbours_Å": {"Ru": [2.65, 2.65, 2.65, 2.66, 2.68, 2.68, 2.72, 2.72]}, "bader_charge_e": 0.02, "largest_move_of_a_film_atom_Å": 0.04, "it_and_its_neighbours_Å": "Cu 0.00 0.00 0.07; Ru 1.54 2.13 -0.28; Ru -0.24 -2.62 -0.30; Ru -2.41 -1.06 -0.30; Ru -0.70 -0.98 -2.30; Ru -0.48 1.66 -1.98; Ru 1.73 0.07 -1.98; Ru -2.24 1.53 0.00; Ru 2.16 -1.64 0.00"}}, {"site_under_the_outermost_atoms_Å": 0.3, "the_guest_lies": "in the site", "formation_energy_eV": {"rev-vdW-DF2": -0.02, "RPBE": -0.01, "BEEF-vdW": -0.03, "r²SCAN+rVV10": 0.0, "range": "0.03 eV, of values near zero", "signs": "too near zero to tell"}, "energy_over_that_at_4.4_Å_eV": {"rev-vdW-DF2": -0.9, "RPBE": -0.85, "BEEF-vdW": -0.88, "r²SCAN+rVV10": -0.89, "range": "0.05 eV, 6% of their mean size", "signs": "agree"}, "in_rev-vdW-DF2": {"move_off_the_site_Å": 0.07, "height_over_the_clean_face's_outermost_atoms_Å": -0.23, "nearest_neighbours_Å": {"Ru": [2.62, 2.62, 2.66, 2.66, 2.66, 2.7, 2.7, 2.73, 2.73]}, "bader_charge_e": 0.02, "largest_move_of_a_film_atom_Å": 0.06, "it_and_its_neighbours_Å": "Cu 0.00 0.00 -0.23; Ru 2.37 1.08 -0.01; Ru 0.27 2.60 -0.01; Ru -1.55 -2.15 -0.02; Ru 0.21 -2.01 -1.96; Ru -1.97 -0.44 -1.96; Ru -2.16 1.63 -0.30; Ru 2.23 -1.53 -0.30; Ru 1.76 0.14 -2.31; Ru -0.42 1.72 -2.31"}}, {"site_under_the_outermost_atoms_Å": 2.3, "the_guest_lies": "in the site", "formation_energy_eV": {"rev-vdW-DF2": 1.11, "RPBE": 1.07, "BEEF-vdW": 1.06, "r²SCAN+rVV10": 1.12, "range": "0.06 eV, 6% of their mean size", "signs": "agree"}, "energy_over_that_at_4.4_Å_eV": {"rev-vdW-DF2": 0.22, "RPBE": 0.24, "BEEF-vdW": 0.21, "r²SCAN+rVV10": 0.23, "range": "0.03 eV, 13% of their mean size", "signs": "agree"}, "in_rev-vdW-DF2": {"move_off_the_site_Å": 0.07, "height_over_the_clean_face's_outermost_atoms_Å": -2.35, "nearest_neighbours_Å": {"Ru": [2.6, 2.63, 2.63, 2.66, 2.66, 2.66, 2.66, 2.67, 2.69, 2.69, 2.72, 2.72]}, "bader_charge_e": 0.1, "largest_move_of_a_film_atom_Å": 0.04, "it_and_its_neighbours_Å": "Cu 0.00 0.00 -2.35; Ru 0.66 0.92 0.00; Ru 0.22 -2.01 -4.04; Ru -1.97 -0.43 -4.04; Ru 2.41 1.04 -1.93; Ru 0.22 2.61 -1.93; Ru 0.46 -1.65 -0.31; Ru -1.71 -0.09 -0.31; Ru -1.54 -2.14 -1.98; Ru 1.77 0.13 -4.37; Ru -0.44 1.72 -4.37; Ru 2.21 -1.59 -2.29; Ru -2.21 1.59 -2.29"}}, {"site_under_the_outermost_atoms_Å": 4.4, "the_guest_lies": "in the site", "formation_energy_eV": {"rev-vdW-DF2": 0.89, "RPBE": 0.84, "BEEF-vdW": 0.85, "r²SCAN+rVV10": 0.88, "range": "0.05 eV, 6% of their mean size", "signs": "agree"}, "in_rev-vdW-DF2": {"move_off_the_site_Å": 0.0, "height_over_the_clean_face's_outermost_atoms_Å": -4.37, "nearest_neighbours_Å": {"Ru": [2.65, 2.65, 2.66, 2.66, 2.67, 2.68, 2.71, 2.71, 2.72, 2.72, 2.74, 2.74]}, "bader_charge_e": 0.07, "largest_move_of_a_film_atom_Å": 0.05, "it_and_its_neighbours_Å": "Cu 0.00 0.00 -4.37; Ru 0.21 -2.02 -6.08; Ru -1.98 -0.44 -6.08; Ru 0.22 2.62 -4.02; Ru 2.42 1.05 -4.02; Ru -1.55 -2.15 -4.05; Ru 0.67 0.93 -1.95; Ru 1.76 0.12 -6.43; Ru -0.44 1.71 -6.43; Ru 2.20 -1.59 -4.38; Ru -2.21 1.59 -4.38; Ru -1.77 -0.13 -2.28; Ru 0.44 -1.72 -2.28"}}], "run_times": ["rev-vdW-DF2 single points on a crystal at several volumes in VASP, 2 runs (1 to 2 atoms): 370 to 406 s each on 16 vCPUs (AMD EPYC).", "RPBE single points on a crystal at several volumes in VASP, 2 runs (1 to 2 atoms): 24 to 45 s each on 16 vCPUs (AMD EPYC).", "BEEF-vdW single points on a crystal at several volumes in VASP, 2 runs (1 to 2 atoms): 333 to 384 s each on 16 vCPUs (AMD EPYC).", "r²SCAN+rVV10 single points on a crystal at several volumes in VASP, 2 runs (1 to 2 atoms): 81 to 132 s each on 16 vCPUs (AMD EPYC).", "a search with the learned potential PET-MAD, 5 runs (60 atoms): 32 to 66 s each on 16 vCPUs (AMD EPYC, Intel Xeon).", "rev-vdW-DF2 relaxation of a slab in VASP, with the learned potential PET-MAD choosing the steps, 6 runs (60 atoms): 1,335 to 1,518 s each on 16 vCPUs (AMD EPYC, Intel Xeon).", "rev-vdW-DF2 single point on a slab in VASP, with Bader's charges by critic2, 5 runs (60 atoms): 1,082 to 1,422 s each on 16 vCPUs (AMD EPYC, Intel Xeon).", "RPBE, BEEF-vdW and r²SCAN+rVV10 single points on a slab in VASP, 5 runs (60 atoms): 4,340 to 6,442 s each on 16 vCPUs (AMD EPYC, Intel Xeon).", "rev-vdW-DF2 test for spin in VASP, 5 runs (60 atoms): 1,856 to 3,570 s each on 16 vCPUs (AMD EPYC, Intel Xeon)."]}